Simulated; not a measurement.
{"film": "amorphous In–Ga–Zn oxide (In:Ga:Zn = 3:1:1)", "defect": "an oxygen vacancy", "method": "Plane-wave PAW DFT in VASP 6.6.1, with the potentials In_d, Ga_d_GW, Zn, O and H, at 450 eV, in a periodic amorphous cell of about 72 metal atoms, made self-consistent at the one k-point (¼, ¼, ¼). Each run begins with a rough one in PBEsol, which in a charged cell gives a BRMIX warning, as it starts from neutral atoms. Every run is a single point at a structure that r²SCAN relaxed in our DFT code, in a cell that a learned potential had quenched. A defect's structure is a minimum from a search about one site. It needn't be the lowest there, nor its charge the stable one. The cell has one defect for about 100 O, and a uniform background cancels any charge. Its O are matched to the perfect film's by the least movement, which also names any vacant site, and a distance from the defect is from the nearest of that site and its H. r²SCAN and LAK are meta-GGAs, and HSE06 is a screened hybrid. A quadrupole coupling, as NMR sees it, is C_Q = eQV_zz/h, where V_zz is the largest principal value in size of the electric field gradient at the nucleus, with the atoms at rest and no spin. η is that tensor's asymmetry, from 0 to 1, and near 1 the sign of C_Q means little. Q is 2.85783 for ²H, −25.58 for ¹⁷O, 772 for ¹¹⁵In, 107 for ⁷¹Ga and 122 for ⁶⁷Zn, in mb (Pyykkö, Mol. Phys. 116, 1328, 2018), the last good to 8%. The cores are frozen, so their polarisation is left out. The atoms described are any H, any hydroxyl's O, the nearest metal to any H on metal and, where electrons are trapped, the nearby metal or pair of metals whose spheres gain most s electrons in r²SCAN. Beside an H, those must also match the metals that hold the electrons in our DFT code. If that leaves no O or no metal, the most changed one is added, which is that within 4 Å whose 1s level the defect moves most, up or down. In, Ga and Zn count as bonded to O within 2.65, 2.35 and 2.5 Å, and to H within 2.45, 2.2 and 2.25, and H to O within 1.3.", "film's_making": "The film is modelled by 8 cubic, periodic and stoichiometric cells of 168 atoms, with no surface and no hydrogen of their own. A learned potential cooled each from a melt, at 10 K/ps from 1,900 to 700 K, at no pressure. r²SCAN relaxed the cells to zero pressure, though a cube keeps a shear stress of about 1 GPa, and aged them: it put a vacancy (neutral, and +2) or a proton at each O, or a hydride beside each metal atom, relaxed, undid that and relaxed again, and kept any form that was over 0.04 eV lower with no O–O or metal–metal bond. A wider search can still find lower ones. A sputtered or ALD film isn't made so, and its structure may differ.", "known_errors": "Against PySCF's r²SCAN with all electrons in 11 small molecules, the gradients at In, Ga and Zn were on average 10 to 12% too small with the usual potentials, and 2 to 4% with semicore ones, which free the next s and p shells. With either they were about 4% too small at O, and 3% too large at H. In four cells of amorphous InGaZnO₄, semicore potentials raised In's by 10%, Ga's by 9% and Zn's by 4%. No value here is corrected for that. In five defects' cells with the usual potentials, a cutoff of 600 eV or four k-points moved an element's in r²SCAN by under 1% on average. No larger cell was tried, and no second code has repeated a film.", "lab_check": "Against seven measured couplings of Zn, Ga and O in crystalline oxides and hydroxides, r²SCAN's median miss was 20%, which misses our bar of 15%, LAK's 20% and HSE06's 18%. r²SCAN's were 20 to 26% too small at three Ga, 43% at the one Zn, and up to 17% too large at three O. With semicore potentials, which we tried afterwards, its median miss was 18%. We found none at In or H, or in a film.", "series": "Quadrupole couplings: oxygen vacancies in amorphous In–Ga–Zn oxide (In:Ga:Zn = 3:1:1)", "cell": {"name": "cell 4, site 160", "atoms_with_no_defect": "In42 Ga14 Zn14 O98", "side_Å": 13.01, "film's_density_g/cm³": 6.27}, "charge": "+2", "metals_about_the_vacant_site_in_the_perfect_film": "In4", "atoms_within_4_Å_of_the_defect_or_described_below,_by_their_numbers_in_this_cell,_xyz_in_Å": "the vacant site: 0.00 0.00 0.00; In 10: -0.21 -2.09 -1.06; O 137: -0.73 -0.42 -2.20; Ga 51: 0.08 2.15 1.02; O 106: 0.52 2.19 -0.85; O 105: -1.76 1.81 0.49; O 160: -0.38 0.85 2.40; O 121: -1.35 -2.14 0.62; In 7: -1.41 1.56 -1.60; In 24: 2.32 1.05 -0.79; In 33: -1.89 -0.42 1.83; O 113: 2.00 1.62 1.27; O 148: 1.38 -1.61 2.04; O 140: 3.28 -0.74 -0.13; O 133: 2.10 0.08 -2.63; In 15: 1.69 0.34 2.91; O 124: 1.55 -2.83 -1.78; O 83: -3.28 0.60 -1.87; Ga 49: 3.16 -1.68 1.45", "about_this_form": ["This form is a minimum in r²SCAN, but not in HSE06. Relaxing it in HSE06 in our DFT code led to another structure, with a move of 0.5 Å and a formation energy about 0.1 eV lower. All values here, HSE06's included, are at r²SCAN's structure."], "nuclei": [{"nucleus": "¹⁷O of atom 121", "is": "the most changed O within 4 Å", "neighbours_(and_how_many_O_each_metal_has)": "Ga at 1.89 Å (5 O), In at 2.03 Å (4 O), In at 2.17 Å (5 O)", "from_the_defect_Å": 2.61, "in_the_perfect_film": "Ga at 1.84 Å (4 O), In at 2.08 Å (5 O), In at 2.16 Å (6 O)", "moved_from_there_Å": 0.26, "in_the_perfect_film_in_r²SCAN": {"C_Q_MHz": 4.79, "η": 0.61}, "C_Q_MHz": {"r²SCAN": 6.39, "LAK": 5.95, "HSE06": 6.63}, "η": {"r²SCAN": 0.36, "LAK": 0.36, "HSE06": 0.36}}, {"nucleus": "¹¹⁵In of atom 10", "is": "the most changed metal within 4 Å", "neighbours": "O at 2.03, 2.04, 2.08 and 2.12 Å; nearest metal In at 3.22 Å", "from_the_defect_Å": 2.35, "in_the_perfect_film": "O at 2.08, 2.08, 2.14, 2.16 and 2.23 Å; nearest metal In at 3.25 Å", "moved_from_there_Å": 0.19, "in_the_perfect_film_in_r²SCAN": {"C_Q_MHz": 223, "η": 0.72}, "C_Q_MHz": {"r²SCAN": 269, "LAK": 264, "HSE06": 287}, "η": {"r²SCAN": 0.97, "LAK": 0.98, "HSE06": 0.98}}], "other_atoms_within_4_Å": {"columns": "the atom (and its neighbours), its distance from the defect in Å, C_Q in MHz in the perfect film in r²SCAN, the same here in r²SCAN, LAK and HSE06, and η here in r²SCAN", "rows": ["O 137 (In4) 2.36 -2.29 -3.46 -3.25 -3.65 0.53", "Ga 51 (5 O) 2.38 -10.4 10.4 10.4 10.8 0.70", "O 106 (In2Ga, was In3Ga) 2.41 -1.07 1.32 1.15 1.47 0.39", "O 105 (In2Ga2) 2.57 3.13 2.67 2.57 2.73 0.77", "O 160 (In3Ga) 2.58 1.74 1.84 1.79 1.88 0.81", "In 7 (5 O, was 6 O) 2.65 180 204 202 216 0.46", "In 24 (5 O, was 6 O) 2.66 187 149 146 157 0.82", "In 33 (5 O, was 6 O) 2.66 184 306 302 321 0.95", "O 113 (In3Ga) 2.87 -1.35 -1.91 -1.74 -2.06 0.41", "O 148 (In2Ga) 2.94 -3.85 -3.41 -3.16 -3.54 0.70", "O 140 (In2Ga) 3.37 -2.64 3.15 2.80 3.42 0.81", "O 133 (In4) 3.37 -2.79 -2.69 -2.47 -2.83 0.38", "In 15 (6 O) 3.39 170 175 173 185 0.79", "O 124 (In3) 3.69 5.39 5.65 5.25 5.91 0.74", "O 83 (In2Zn) 3.83 4.79 5.07 4.61 5.33 0.49", "Ga 49 (4 O) 3.86 17.5 17.4 17.4 18.2 0.88"]}, "run_times": ["r²SCAN ground state, with core levels and field gradients, in VASP, 2 runs (167 to 168 atoms): 394 to 842 s each on 16 vCPUs (AMD EPYC, Intel Xeon).", "LAK ground state, with core levels and field gradients, in VASP (167 atoms): 681 s on 16 vCPUs (Intel Xeon).", "HSE06 ground state, with core levels and field gradients, in VASP (167 atoms): 2,476 s on 16 vCPUs (Intel Xeon)."]}